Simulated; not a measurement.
{"formula": "KF4", "space_group": "P4/mbm", "property": "spin–orbit splittings at the band edges", "method": {"name": "r²SCAN with spin–orbit coupling", "program": "dft", "known_error": "In our tests on 11 semiconductors with no atom heavier than tellurium, r²SCAN's split-off energies were typically 5% under the measured ones (in Carrier and Wei, arXiv:cond-mat/0403409), while its gaps are usually too narrow, and its spin splittings have had only one test against measurement (Sakano et al., arXiv:1205.3005)."}, "notes": ["The bands, and so the gap, were made self-consistent with spin–orbit coupling, with no atom moved.", "The crystal has an inversion, which with time reversal keeps every level twofold, so no band's spins are split.", "The remaining notes are on the crystal's structure and ground state.", "DFT overbinds the F₃⁻ ion. In our test of the free ion, F⁻ and F₂ bind by 1.03 eV in CCSD(T), but by 1.76 in r²SCAN and 1.24 in HSE06. So a crystal that holds it can seem more stable than it is, by about that difference for each ion. In our tests on three salts of Br₃⁻ and I₃⁻, which are measured from the solid halogens, r²SCAN and HSE06 differed by under 0.1 eV, against 0.6 to 0.7 for those of F₃⁻.", "The gap of a halide in r²SCAN is typically 25 to 35% too narrow, by our tests."], "values": {"r²SCAN_gap_without_the_coupling_eV": 2.21, "r²SCAN_gap_with_the_coupling_eV": 2.21, "valence_top_at": "Z", "conduction_bottom_at": "Z", "valence_spin_splitting_meV": 0, "valence_spin_splitting_coefficient_α_eV_Å": 0, "conduction_spin_splitting_meV": 0, "conduction_spin_splitting_coefficient_α_eV_Å": 0}, "structure": {"cell": {"a": 9.257, "c": 3.833}, "sites": [["K", "4g", 0.2254, 0.7254, 0], ["F", "4e", 0, 0, 0.1828], ["F", "4h", 0.3877, 0.8877, 0.5], ["F", "8j", 0.0157, 0.7452, 0.5]], "relaxed_in": "r²SCAN", "starting_structure": "a calculated one from the Alexandria database"}, "ground_state": {"method": "r²SCAN", "program": "dft", "energy_above_hull_meV_per_atom": 75, "magnetic_order": "none"}, "notes_on_the_results": {"notes": ["Without the coupling, neither edge is a threefold level that lies clear of the other bands, so no split-off energy is given."]}, "run_times": {"this_property": ["r²SCAN+SOC single point with band energies (20 atoms, 32 k-points, with a search for the band edges over many further k-points): 16 s on 16 vCPUs (Intel Xeon)."]}}